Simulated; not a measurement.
{"formula": "PdPtGe2", "space_group": "P2_1/m", "property": "optical response and colour of a metal", "method": {"name": "r²SCAN", "program": "dft", "known_error": "In our tests on 21 metals, its reflectance near 633 nm missed the measured one by 4 percentage points in the median, but by 19 to 28 in copper, TiN and AuAl₂, and in an earlier test by 38 in VN."}, "notes": ["The spectrum is that of independent particles, without local fields or spin–orbit coupling. The free electrons' damping isn't calculated, but taken as 0.1 eV. The transitions between bands are smeared by 0.1 eV, and their lifetimes, which would smooth peaks and dips, are left out.", "A reflectance is a flat surface's at normal incidence, and the colour is that of its mirror reflection in daylight. They and ε are means over polarisations. The film is free-standing and has that mean ε, and the sunlight is AM1.5G. The sphere is far smaller than the wavelength, and a value for a range is a mean over photon energy.", "The lowest plasmon is taken as the first energy at which ε₁ rises through zero with an ε₂ under 2, or under 5 if that zero is sharp. The strongest peak of energy loss can lie far higher. Over 8 eV ε₁ often grazes zero, so the plasmon can be many eV wide, and another zero could have counted. Its energy hasn't been tested against measurement."], "structure": {"cell": {"a": 5.767, "b": 3.658, "c": 6.185, "beta": 90.17}, "sites": [["Pd", "2e", 0.0009, 0.25, 0.1909], ["Pt", "2e", 0.501, 0.25, 0.3047], ["Ge", "2e", 0.1904, 0.25, 0.5835], ["Ge", "2e", 0.6856, 0.25, 0.9161]], "relaxed_in": "r²SCAN", "starting_structure": "a calculated one from the Open Quantum Materials Database"}, "values": {"unscreened_plasma_energy_of_free_electrons_eV": 4.74, "least_unscreened_plasma_energy_over_polarisations_eV": 4.16, "polarisation_of_plasmon_and_onset": "in the direction in which the crystal conducts best", "lowest_plasmon_eV": 18.14, "interband_onset_eV": null, "reflectance_percent": {"450 nm": 50, "550 nm": 54, "633 nm": 51, "650 nm": 51}, "permittivity_at_633_nm": {"ε1": 5.0, "ε2": 21}, "interband_ε2": {"0.5 eV": 47, "0.75 eV": 38, "1 eV": 24, "1.25 eV": 21, "1.5 eV": 22, "2 eV": 21, "3 eV": 15, "5 eV": 10}, "colour_CIELAB": {"L*": 78, "a*": -3, "b*": 2, "C*": 4}, "sunlight_absorbed_by_an_opaque_piece_percent": 44, "daylight_through_a_10_nm_film_percent": 21, "width_of_hyperbolic_range_eV": 0.0, "absorption_of_a_small_sphere_in_water_um2_per_um3": {"400 to 700 nm": 13, "700 to 1350 nm": 5.8}, "mean_interband_ε2_from_800_to_2500_nm": 28}, "ground_state": {"method": "r²SCAN", "program": "dft", "energy_above_hull_meV_per_atom": 0, "magnetic_order": "none"}, "notes_on_the_results": {"notes": ["The free electrons' plasma energy is 4.74 eV (5.2 along b, 4.8 along a and 4.2 along c). The plasmon is given for light polarised in the direction in which the crystal conducts best. That polarisation's ε₁ first rises through zero at 1.60 eV, but with an ε₂ of 24 that is too damped to count as a plasmon. The lowest zero that is sharp, or has little loss, is the plasmon at 18.14 eV.", "For light polarised in the direction in which the crystal conducts best, the ε₂ of the transitions between bands is already over 1 at 0.3 eV, the lowest energy that is looked at, so no onset is given. A clear window, in which it stays under 1 just above the plasmon, is looked for only where the plasmon lies under 5 eV.", "At 633 nm, depending on the polarisation, the reflectance runs from 49 to 54%, a contrast of 6 points by the unrounded values.", "The absorption of a small sphere of it in water has no strong, clear peak between 0.5 and 5 eV, but rises to 49 μm² per μm³ by 5 eV. The sphere's plasmon needs ε₁ near −3.5 and a small ε₂.", "From 2.13 eV to 4.74 eV, ε₁ is negative for one polarisation and positive for another, and that is the widest of several such stretches. But to count as hyperbolic it has to be larger in size than ε₂ in both, and no such range is 0.05 eV wide. Within that stretch it comes nearest at 2.57 eV, where ε is −4.8 + 17i along b and 4.3 + 16i at 35° from a."]}, "run_times": {"this_property": ["r²SCAN single point with independent-particle optics (8 atoms, 450 k-points, 225-point k-mesh for the optics, 126 bands, k·p interpolation between the k-points): 98 s on 4 vCPUs (AMD EPYC)."]}}